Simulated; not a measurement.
{"formula": "Nb2AlC", "space_group": "P6_3/mmc", "property": "dilute substitutional solute", "of": {"solute": "Co"}, "method": {"name": "r²SCAN supercell, relaxed in a fixed cell and corrected for its strain", "program": "dft", "known_error": "In pure non-magnetic metals, plain r²SCAN missed 22 measured heats of solution by 0.13 eV on average and up to 0.5, 32 changes of volume by 0.6 Å³ and up to 3.8, with transition metals' the worst, and 18 bindings with a vacancy by 0.07 eV and up to 0.2, and all three heats at saturation were 0.3 to 0.7 eV too high; no compound was checked."}, "notes": ["Those differ slightly, which adds to the error of any difference between the runs, and can by itself fail a check.", "One atom of Co took the place of one of Al or Nb or C in a supercell of 72 atoms that repeats every 9.3 Å, and the atoms were relaxed in the fixed cell. Each of three unlike sites was calculated."], "caution": "Some of these results are doubtful; see the notes after them.", "values": {"replaces": "Al", "heat_of_solution_from_its_element_eV": 1.14, "chemical_potential_of_the_replaced_atom_for_that_heat_from_its_element_eV": -0.49, "heat_of_solution_at_saturation_eV": 1.92, "change_of_volume_Å3_per_solute_atom": 1.6, "solute_moment_μB": 2.0}, "structure": {"cell": {"a": 3.104, "c": 13.954}, "sites": [["Nb", "4f", "1/3", "2/3", 0.5894], ["Al", "2c", "1/3", "2/3", 0.25], ["C", "2a", 0, 0, 0]], "relaxed_in": "r²SCAN", "starting_structure": "a calculated one from the Materials Project"}, "ground_state": {"method": "r²SCAN", "program": "dft", "energy_above_hull_meV_per_atom": 1, "magnetic_order": "none"}, "notes_on_the_results": {"notes": ["Its heat of solution on Al is 1.14 eV, counted from ferromagnetic fcc Co (space group Fm-3m, lower in r²SCAN than its usual form). That is for the growth of the host that favours the solute most, with a chemical potential, counted from the element at 0 K, of −0.49 eV for Al, in equilibrium with solid NbAl₃ from the Materials Project, solid Nb₆C₅ from the Materials Project and solid Nb₃Al₂C from the Materials Project. The heat would be 2.01 eV on Nb and 3.89 eV on C, in the growth that favours each. At saturation the heat on Al is 1.92 eV, with chemical potentials, counted from the elements at 0 K, of −0.78 eV for Co and −0.49 eV for Al, in equilibrium with solid NbAl₃ from the Materials Project, solid Nb₆C₅ from the Materials Project, solid Nb₃Al₂C from the Materials Project and solid Nb₃CoAl₂C (structure by analogy). That heat depends on how stable solid Nb₃CoAl₂C really is, for which only a predicted structure was used. The higher the heat at saturation, the less dissolves. r²SCAN puts the magnetic metal Co too low in energy beside many of its compounds, so a heat that is counted from it may be some tenths of an eV too high, above all where the solute loses its moment.", "With the Co on Al, relaxing moves the nearest atoms: 6 Nb by under 0.01 Å; 6 Al by 0.08 Å inwards on average. The Co ends 0.07 Å off the site, and as nearest neighbours has 6 Nb at 2.83 to 2.89 Å and 6 Al at 2.94 to 3.10 Å. By the cell's stress and the host's bulk modulus, each atom of Co would swell the crystal by 1.6 Å³, or 11% of a mean atom's volume. The Co has a moment of 1.99 μB. A real solute's may fluctuate or be screened, which this calculation can't show, and its size and heat depend on it. The cell has a net moment of 2.15 μB, along the solute's.", "On Nb the Co would change the volume by −2.1 Å³, has a moment of 1.63 μB, and has 3 C at 2.11 Å. On C it would change the volume by +13.1 Å³, has next to no moment, and has 6 Nb at 2.29 Å.", "No site between the atoms was calculated. Each cell was relaxed again after the Co had been pushed 0.3 Å off its place, so that no symmetry could hold it. That lowered the cell's energy by 0.07 eV for the lone Co on Al, and the results above are for that form. A lower form may still have been missed. Zero-point motion and the entropy of vibrations are left out."]}, "run_times": {"this_property": ["Choice of a supercell: 4 s on 16 vCPUs (AMD EPYC).", "r²SCAN single point (8 atoms, 2,205 k-points): 12 s on 4 vCPUs (AMD EPYC).", "r²SCAN single point, 2 runs (8 atoms, 2,205 k-points): 15 to 16 s each on 4 vCPUs (AMD EPYC).", "r²SCAN single point, 5 runs (72 atoms): from 47 s (18 k-points, spin-polarised) to 3.9 min (245 k-points, spin-polarised) on 16 vCPUs (AMD EPYC), summing to 9.9 min.", "r²SCAN single point (72 atoms, 245 k-points, spin-polarised): 10 min on 32 vCPUs (AMD EPYC).", "r²SCAN relaxation in a fixed cell, 13 runs (72 atoms, 18 k-points): from 19 s (4 steps) to 5.4 min (spin-polarised, 7 steps) on 16 vCPUs (AMD EPYC), summing to 16 min.", "r²SCAN single point, 2 runs (72 atoms, spin-polarised): 3.3 min (18 k-points) and 11 min (245 k-points) on 16 vCPUs (AMD EPYC).", "r²SCAN relaxation in a fixed cell (72 atoms, 18 k-points, spin-polarised, 4 steps): 10 min on 16 vCPUs (AMD EPYC).", "Together these used 19 vCPU-hours.", "Its runs, timed or not, include those on the perfect crystal, but not any shared ones behind its elements' energies and its competing phases."]}}